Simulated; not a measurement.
{"formula": "CaLaNi6Pd2B2", "space_group": "P6/mmm", "property": "optical response and colour of a metal", "method": {"name": "r²SCAN", "program": "dft", "known_error": "In our tests on 21 metals, its reflectance near 633 nm missed the measured one by 4 percentage points in the median, but by 19 to 28 in copper, TiN and AuAl₂, and in an earlier test by 38 in VN."}, "notes": ["The spectrum is that of independent particles, without local fields or spin–orbit coupling. The free electrons' damping isn't calculated, but taken as 0.1 eV. The transitions between bands are smeared by 0.1 eV, and their lifetimes, which would smooth peaks and dips, are left out.", "A reflectance is a flat surface's at normal incidence, and the colour is that of its mirror reflection in daylight. They and ε are means over polarisations. The film is free-standing and has that mean ε, and the sunlight is AM1.5G. The sphere is far smaller than the wavelength, and a value for a range is a mean over photon energy.", "r²SCAN misplaces the f levels of La, so the transitions from or to them are unreliable.", "The lowest plasmon is taken as the first energy at which ε₁ rises through zero with an ε₂ under 2, or under 5 if that zero is sharp. The strongest peak of energy loss can lie far higher. Over 8 eV ε₁ often grazes zero, so the plasmon can be many eV wide, and another zero could have counted. Its energy hasn't been tested against measurement."], "values": {"unscreened_plasma_energy_of_free_electrons_eV": 3.67, "least_unscreened_plasma_energy_over_polarisations_eV": 3.19, "polarisation_of_plasmon_and_onset": "along c", "lowest_plasmon_eV": 8.27, "interband_onset_eV": null, "reflectance_percent": {"450 nm": 49, "550 nm": 53, "633 nm": 55, "650 nm": 54}, "permittivity_at_633_nm": {"ε1": 0.1, "ε2": 21}, "interband_ε2": {"0.5 eV": 95, "0.75 eV": 53, "1 eV": 36, "1.25 eV": 24, "1.5 eV": 18, "2 eV": 21, "3 eV": 14, "5 eV": 6.6}, "colour_CIELAB": {"L*": 78, "a*": 2, "b*": 3, "C*": 4}, "sunlight_absorbed_by_an_opaque_piece_percent": 42, "daylight_through_a_10_nm_film_percent": 26, "width_of_hyperbolic_range_eV": 0.0, "absorption_of_a_small_sphere_in_water_um2_per_um3": {"400 to 700 nm": 16, "700 to 1350 nm": 6.1}, "mean_interband_ε2_from_800_to_2500_nm": 41}, "structure": {"cell": {"a": 5.125, "c": 7.104}, "sites": [["Ca", "1a", 0, 0, 0], ["La", "1b", 0, 0, 0.5], ["Ni", "6i", 0.5, 0, 0.3054], ["Pd", "2c", "1/3", "2/3", 0], ["B", "2d", "1/3", "2/3", 0.5]], "relaxed_in": "r²SCAN", "starting_structure": "a calculated one from the Open Quantum Materials Database"}, "ground_state": {"method": "r²SCAN", "program": "dft", "energy_above_hull_meV_per_atom": 42, "magnetic_order": "none"}, "notes_on_the_results": {"notes": ["The free electrons' plasma energy is 3.67 eV (3.2 across c and 4.5 along c). The plasmon is given for light polarised along c, where the crystal conducts best. That polarisation's ε₁ first rises through zero at 1.86 eV, but with an ε₂ of 20 that is too damped to count as a plasmon. The lowest zero that is sharp, or has little loss, is the plasmon at 8.27 eV.", "Up to 8 eV, the mean ε₂ of the transitions between bands has a local peak of 95 at 0.5 eV. For light polarised along c, the ε₂ of the transitions between bands is already over 1 at 0.3 eV, the lowest energy that is looked at, so no onset is given. A clear window, in which it stays under 1 just above the plasmon, is looked for only where the plasmon lies under 5 eV.", "At 633 nm, by axis, ε is 0.61 + 20i across c and −0.92 + 24i along c. Depending on the polarisation, it reflects 53% across c and 57% along c, a contrast of 4 points.", "The absorption of a small sphere of it in water has no strong, clear peak between 0.5 and 5 eV, but rises to 67 μm² per μm³ by 5 eV. The sphere's plasmon needs ε₁ near −3.5 and a small ε₂.", "From 1.49 eV to 1.85 eV, ε₁ is negative for one polarisation and positive for another, and that is the widest of several such stretches. But to count as hyperbolic it has to be larger in size than ε₂ in both, and no such range is 0.05 eV wide. Within that stretch it comes nearest at 1.72 eV, where ε is 2.7 + 19i across c and −2.4 + 20i along c."]}, "run_times": {"this_property": ["r²SCAN single point with independent-particle optics (12 atoms, 486 k-points, 195 bands, k·p interpolation between the k-points): 2.9 min on 4 vCPUs (Intel Xeon)."]}}